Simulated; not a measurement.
{"formula": "Pd12Au3Al", "space_group": "P4/mmm", "property": "Bader charges", "method": {"name": "r²SCAN, with Bader's analysis of the density", "program": "our DFT code", "known_error": "In our tests on over 100 crystals, our DFT code's and VASP's mean charges of an element differed by 0.01 e in the median, and by about 0.3 e at most, in perchlorates, where our DFT code's match a calculation with all the electrons."}, "notes": ["Sites are numbered by element in the order of the structure's list, and are given only where an element's atoms differ by 0.05 e or more.", "A Bader charge is not an oxidation state: in a salt it's usually smaller, and in an alloy it also counts how the atoms share the space.", "Our own script averages the atoms' charges, and gives any maximum of the density on a bond between two like atoms of a non-metal or metalloid to those atoms.", "Electrons between the atoms, as in an electride, count as an atom's unless the density has a maximum there.", "The values leave out spin–orbit coupling."], "caution": "The crystal's structure or ground state is in some doubt; see the notes after the results.", "values": {"mean_charges_e": {"Pd": -0.11, "Au": -0.16, "Al": 1.84}, "charges_of_unlike_sites_e": {"Pd1": 0.05, "Pd2": -0.37, "Pd3": 0.02, "Pd4": 0.05, "Pd5": -0.32}, "mean_basin_volumes_Å3": {"Pd": 15.5, "Au": 17.2, "Al": 6.8}}, "structure": {"cell": {"a": 3.961, "c": 15.576}, "sites": [["Pd", "1a", 0, 0, 0], ["Pd", "1b", 0, 0, 0.5], ["Pd", "2g", 0, 0, 0.2546], ["Pd", "4i", 0, 0.5, 0.1272], ["Pd", "4i", 0, 0.5, 0.3831], ["Au", "1c", 0.5, 0.5, 0], ["Au", "2h", 0.5, 0.5, 0.2546], ["Al", "1d", 0.5, 0.5, 0.5]], "relaxed_in": "r²SCAN", "starting_structure": "a calculated one from the Alexandria database"}, "ground_state": {"method": "r²SCAN", "program": "our DFT code", "energy_above_hull_meV_per_atom": 10, "magnetic_order": "ferromagnetic", "kind_of_order_is_decided_in_this_method": false}, "notes_on_the_results": {"notes": ["The remaining notes are on the crystal's structure and ground state.", "DFT often gives a metal weak moments that the real one lacks, so this one's may not be real."]}, "run_times": {"this_property": ["Our DFT code, r²SCAN single point with Bader charges (16 atoms, 864 k-points, spin-polarised): 1.7 min on 16 vCPUs (AMD EPYC)."]}}